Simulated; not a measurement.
{"formula": "Zr5FePb3", "space_group": "P6_3/mcm", "property": "plasma frequency and Fermi velocity", "method": {"name": "r²SCAN", "program": "The DFT code and BoltzTraP2 26.3.1", "known_error": "In our tests on 28 metals, its plasma frequencies missed the measured ones by 13% in the median and were mostly too high, most of all in the magnets Fe and FeSn, at 1.7 and 2.6 times the measured."}, "notes": ["BoltzTraP2 interpolated the bands from 2093 irreducible k-points. The sums over the Fermi surface are at 300 K, without spin–orbit coupling. The plasma frequency is Drude's, unscreened. All electrons are taken to have one mean free path λ, which isn't calculated. Correlations that make electrons heavier are left out.", "These are the figures of the magnetic order that is given, and can change much with that order.", "The remaining notes are on the crystal's structure and ground state.", "r²SCAN puts the magnetic metals Cr, Fe and Co too low in energy beside many of their compounds, so one that has been made can seem unstable, most of all where that element is among its competing phases.", "r²SCAN can give a metal moments that are too large, or that the real one lacks, and can choose the wrong order."], "structure": {"cell": {"a": 8.783, "c": 5.917}, "sites": [["Zr", "4d", "1/3", "2/3", 0], ["Zr", "6g", 0.2528, 0, 0.25], ["Fe", "2b", 0, 0, 0], ["Pb", "6g", 0.6108, 0, 0.25]], "relaxed_in": "r²SCAN", "starting_structure": "a calculated one from the Open Quantum Materials Database"}, "values": {"plasma_frequency_eV": 2.75, "rms_fermi_velocity_1e5_m_per_s": 3.18, "resistivity_times_mean_free_path_1e-16_ohm_m2": 22.6, "lowest_plasma_frequency_eV": 1.8, "highest_plasma_frequency_eV": 4.03, "resistivity_times_mean_free_path_along_best_axis_1e-16_ohm_m2": 11.4, "resistivity_times_mean_free_path_along_worst_axis_1e-16_ohm_m2": 44.2, "spin_polarisation_of_current_percent": -11}, "ground_state": {"method": "r²SCAN", "program": "dft", "energy_above_hull_meV_per_atom": 9, "magnetic_order": "ferromagnetic"}, "notes_on_the_results": {"notes": ["The plasma frequency is 1.80 eV in the ab plane and 4.03 along c, with a root mean square of 2.75.", "The resistivity times λ is 44.2 × 10⁻¹⁶ Ω m² in the ab plane and 11.4 along c, with a harmonic mean of 22.6.", "The mean plasma frequency is 1.84 eV for the majority spin and 2.05 eV for the minority spin, which add in squares. In these sums the two spins have 0.31 and 0.32 states per eV and atom, with root-mean-square velocities of 3.02 and 3.34 × 10⁵ m/s. With one relaxation time, the current's spin polarisation is 11%, in favour of the minority spin."]}, "run_times": {"this_property": ["r²SCAN single point with band energies, 16 runs (18 atoms, 324 k-points, spin-polarised): from 33 s (bands at 30 k-points) to 3.1 min (bands at 320 k-points) on 16 vCPUs, summing to 24 min.", "BoltzTraP2, band interpolation and Boltzmann transport, 6 runs (18 atoms, 20 bands): from 6 s (30 irreducible k-points) to 76 s (2,093 irreducible k-points) on 4 vCPUs (AMD EPYC), summing to 2.0 min.", "Together these used 6.5 vCPU-hours."]}}